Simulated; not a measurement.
{"formula": "Mn5Pd6Ag", "space_group": "Immm", "property": "altermagnetism and spin splitting", "method": {"name": "r²SCAN", "program": "dft", "known_error": "Its classing of a given order agreed with a second analysis for all 137 antiferromagnets in our tests, so it is as sure as the calculated order and structure."}, "notes": ["The remaining notes are on the crystal's structure and ground state.", "r²SCAN can give a metal moments that are too large, or that the real one lacks, and can choose the wrong order.", "r²SCAN's large moments on Mn made several metals' volumes over 5% too large in our tests."], "structure": {"cell": {"a": 4.057, "b": 7.282, "c": 12.163}, "sites": [["Mn", "2a", 0, 0, 0], ["Mn", "4i", 0, 0, 0.3359], ["Mn", "4j", 0.5, 0, 0.1693], ["Pd", "4h", 0, 0.2628, 0.5], ["Pd", "8l", 0, 0.2433, 0.169], ["Ag", "2d", 0.5, 0, 0.5]], "relaxed_in": "r²SCAN", "starting_structure": "a calculated one from the Alexandria database"}, "values": {"is_altermagnet": false, "largest_spin_moment_within_a_sphere_μB": 4.18}, "ground_state": {"method": "r²SCAN", "program": "dft", "energy_above_hull_meV_per_atom": 2, "magnetic_order": "antiferromagnetic"}, "notes_on_the_results": {"notes": ["In the calculated order, spins are opposed in all of the Mn2–Mn3 pairs at 2.87 Å and in all of the Mn1–Mn3 pairs at 2.89 Å. An element's sites are numbered as they come in the structure. The real crystal's pattern can be another.", "It isn't an altermagnet, since a translation takes one spin's atoms to the other's, which makes the two spins' bands the same at every k-point. None of the orders that were searched is one."]}}